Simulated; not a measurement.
{"formula": "BaSrZnP2", "space_group": "Cmc2_1", "property": "electronic permittivity and Born charges", "method": {"name": "HSE06 perturbation theory, with the ions held, on the structure from r²SCAN+rVV10", "program": "dft", "known_error": "In our tests of HSE06 on 19 crystals without moments, the electronic permittivity was typically 2% from the measured one, and at worst 35% too low."}, "notes": ["The indices and the reflectance, at normal incidence, hold well below the gap and above the vibrations, and the polarisability is by Clausius and Mossotti's relation. A single permittivity is a mean over directions, and the single index and the reflectance follow from the mean electronic permittivity. The principal indices are listed lowest first, and the birefringence is their spread.", "Tensors have x along a and y in the plane of a and b, and a Born tensor is that of the atom at its site's listed position, with a row for each direction of the field. An element's sites are numbered in the structure's order.", "The structure's stability wasn't tested in HSE06."], "caution": "Some of these results are doubtful; see the notes after them.", "values": {"electronic_permittivity": 8.23, "refractive_index": 2.87, "principal_refractive_indices": [2.845, 2.877, 2.884], "birefringence": 0.039, "reflectance_below_the_gap": 0.233, "electronic_polarisability_Å3_per_formula_unit": 22.4, "electronic_permittivity_tensor": [[8.28, 0, 0], [0, 8.09, 0], [0, 0, 8.32]], "born_charges_e": [{"site": "Ba", "mean": 2.62, "tensor": [[2.27, 0, 0], [0, 3.49, 0.71], [0, 0.66, 2.09]]}, {"site": "Sr", "mean": 2.05, "tensor": [[2.24, 0, 0], [0, 1.41, 0.08], [0, 0.14, 2.49]]}, {"site": "Zn", "mean": 1.82, "tensor": [[2.12, 0, 0], [0, 1.52, 0.1], [0, -0.25, 1.82]]}, {"site": "P1", "mean": -3.22, "tensor": [[-3.48, 0, 0], [0, -3.24, 0.11], [0, 0.04, -2.93]]}, {"site": "P2", "mean": -3.26, "tensor": [[-3.15, 0, 0], [0, -3.18, -0.53], [0, -0.18, -3.46]]}]}, "structure": {"cell": {"a": 4.283, "b": 16.691, "c": 7.419}, "sites": [["Ba", "4a", 0, 0.2057, 0], ["Sr", "4a", 0, 0.0317, 0.3166], ["Zn", "4a", 0, 0.4109, 0.167], ["P", "4a", 0, 0.1582, 0.594], ["P", "4a", 0, 0.4436, 0.5218]], "relaxed_in": "r²SCAN+rVV10", "starting_structure": "a calculated one, made by putting other elements into a structure from the Materials Project or the Crystallography Open Database and relaxing it with the learned potential PET-OMat"}, "ground_state": {"method": "r²SCAN+rVV10", "program": "dft", "energy_above_hull_meV_per_atom": 0, "magnetic_order": "none"}, "notes_on_the_results": {"notes": ["Where the gap without exact exchange is narrow or closed, as it is here, HSE06's electronic permittivity can be far off.", "The remaining notes are on the crystal's structure and ground state.", "At its size, the gap in r²SCAN+rVV10 is typically 20 to 40% too narrow, by our tests, and can be under half the real one."]}, "run_times": {"this_property": ["HSE06 single point (10 atoms, 36 k-points): 21 s on 16 vCPUs (AMD EPYC).", "HSE06 DFPT permittivity and Born charges with their ground state (10 atoms, 36 k-points, 240-point k-mesh for the field's response in a reduced basis, 672-point k-mesh for the sum of the electric susceptibility, 12-point k-mesh for the exact exchange in that response): 45 min on 32 vCPUs (Intel Xeon).", "Together these used 24 vCPU-hours."]}}